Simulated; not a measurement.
{"defect": "a dangling bond on C, backed by three Si", "passivant": "F", "place": "0.9 Å into the 4H-SiC from interface 2, the C face, (000-1), of 4H-SiC under SiO₂", "stack": "SiO₂ on the polar faces of 4H-SiC (model 3)", "series": ["one dangling bond's passivants (at H188, a dangling bond on C, backed by three Si) in a stack of SiO₂ on the polar faces of 4H-SiC (model 3), by the passivant", "F on the dangling bonds in a stack of SiO₂ on the polar faces of 4H-SiC (model 3)"], "model": "The clean cell has 280 atoms and is 11.1 × 11.1 Å in the plane. It repeats 15 Å of 4H-SiC and 12 Å of amorphous SiO₂, with no vacuum. In the plane the 4H-SiC has r²SCAN's lattice constant (a = 3.078 Å). The film is one small, fully bonded network of about 2.2 g/cm³, which stands in for the glass. Interface 1 has 11 Si–O bonds to the film, with one C adatom on a hollow between three Si (the H3 site). Interface 2 has six C–Si and three C–O bonds to the film. The cell is one of 48 networks that were annealed by switching bonds under a model of springs, with eight H atoms on chosen sorts of site. The learned potential PET-MAD relaxed the lowest, and r²SCAN chose among eight for a low energy, a clean gap, a small field in the channel and a usual density. The cell was aged until 47 anneals and pushes with PET-MAD proposed nothing that r²SCAN put 0.01 eV lower. r²SCAN then relaxed its atoms and its period. A real interface has many local structures, and this is only one.", "method": "Plane-wave PAW DFT in our DFT code, with waves that fade out about a cutoff of 510 eV and end at 561, the one k-point (¼, ¼, ¼) and 0.01 eV of Gaussian smearing. The meta-GGA r²SCAN and the screened hybrid HSE06 each relaxed all the atoms, at a fixed lattice. The learned potential PET-MAD, which knows no charge, relaxed 12 starts of the bare defect and 40 with the passivant, and proposed their forms. Rough neutral single points, and then the relaxed states' orbitals, suggested which charges could be stable with the Fermi level between about -1.6 and 4.7 eV on HSE06's scale below. No charge past ±4 was tried, nor past ±2 in a cell that differs from the clean one only by an O atom or an added H. r²SCAN relaxed the likeliest forms, and any that were built by rule, with the charge +1, 0 or −1 when bare and 0 with the passivant. In each charge that the passivated one held, it also relaxed any new form among the lowest two that another learned potential found from those forms and 32 or more distortions. For the passivated defect that search had two rounds, whose starts and forms are counted together, repeats included. The second had more and other distortions, and handed up to twice as many forms to r²SCAN. HSE06 relaxed the lowest of them, and further starts. Each charge's lowest state was then solved again with a free spin and a search for lower electronic states. A charge counts only if it stays at the defect, and its periodic images are removed by this study's own solution of Komsa and Pasquarello's model for layered dielectrics. The single points are only of the charges that HSE06 holds. So small a cell can't show a shallow level. A layer's band edges are calculated apart, in the same functional on a k-mesh, and lined up by the potential at its inner atoms. They are the bulk material's, and lack a thin layer's confinement, though a monolayer's are those of the lone sheet. A crystal's have r²SCAN's shift from spin–orbit coupling, which nothing else has, and a glass's lie in the tails of its bands. No energy has vibrations or temperature.", "known_errors": "Against 10 measured activation energies of H₂'s reaction with dangling bonds and of the H's loss, with zero-point terms, HSE06 was 0.35 eV off on average (16% of their size). That missed our marks, but beat predicting no change between like cases. The others' mean misses were: HISS 0.36 eV (17%), r²SCAN 0.39 eV (18%). At the Si and Ge of a channel, its barriers counted from H₂ in the gas were on average 0.33 eV too low (21%), and its energies to free an H atom 0.48 eV too high (18%). Some of the measured barriers count from H₂ dissolved in the oxide, which could move that first error by 0.1 eV (6%) either way. Those are all in Si, SiGe, SiC or SiO₂, and no other material's, passivant's or step's energy was checked. r²SCAN's anharmonic X–H stretches were on average 2.6% from 12 measured ones, some of them on free surfaces. That failed our check, as it did no better between like cases than predicting no change. Against 10 measured levels of dangling bonds at Si and SiC under SiO₂, HSE06 was 0.58 eV off on average (28% of the gap). That failed our check, as it did no better between like cases than predicting no change. On Si its +1/0 levels were on average 0.31 eV too low (28%), and its 0/−1 levels 0.13 eV too high (12%). On SiC those of a C adatom over a second-layer C, which may not be the measured centre, were 2.01 eV too high (62%). On the hollow site, which was tried afterwards, its +1/0 level was 0.43 eV too low (13%), and its 0/−1 level 0.92 eV too high (28%). Against 46 measured levels of main-group defects in bulk crystals, placed in the middle of such stacks' channels, HSE06 gave a value for 43, and was 0.13 eV off on average (7% of the gap). That missed our marks, but beat predicting no change between like cases. Against 24 measured levels of transition metals placed likewise, HSE06 was 0.18 eV off on average (13% of the gap). That passed our check. Against 9 measured levels in insulators, which are less surely assigned, HSE06 gave a value for 7, and was 0.54 eV off on average (8% of the insulator's calculated gap), mostly too low. That missed our marks, but beat predicting no change between like cases. Against 36 measured valence offsets at insulators, HSE06 was 0.73 eV off on average (36% of their size), mostly too low. That missed our marks, but beat predicting no change between like cases. HSE06's isotropic hyperfine couplings were a median of 22% from 9 measured ones. That missed our marks, but beat predicting no change between like cases. This stack's HSE06 barrier for holes from 4H-SiC into amorphous SiO₂, at its (0001) face, is 0.30 eV (11%) under the median of 4 laboratories' measurements, which span 1.1 eV. This stack's HSE06 barrier for electrons from the valence edge of 4H-SiC into amorphous SiO₂, at its (0001) face, is 1.05 eV (18%) under one laboratory's measurement. A 4×4 k-mesh moved r²SCAN's formation energies of seven defects by up to 0.03 eV (about 1%) in a stack on Si that is 12 Å wide, and a Si vacancy's by 0.18 eV (about 5%) in one of 11 Å. The search for forms had one round unless the method says two, and it can miss a lower one, above all in a glass. After one round, a harder search put some charge over 0.1 eV lower in r²SCAN in 18 of 70 random defects, by 0.55 eV on average (19% of those formation energies) and up to 1.3. After two, a third round did so in 8 of 50 others, by 0.47 eV on average (23% of those formation energies) and up to 1.0. A state with fewer than two unpaired electrons had our DFT code's light search for lower electronic states, and its standard one lowered none of 180 such states. In 139 defects, VASP's r²SCAN levels on the same structures differed by 0.02 eV on average (0.8% of the first layer's HSE06 gap). In 73 cases drawn at random, a wider search from another seed found a passivated form over 0.1 eV lower in r²SCAN for 21, by up to 3.44 eV (74% of its binding energy). In 69 cases, VASP's r²SCAN binding energy on the same structures differed by 0.03 eV on average (0.5%).", "notes": ["The stack was built round an H atom at this site, so a larger passivant may have less room than one that was there as the insulator grew.", "In each charge the search preferred forms in which the passivant stays as a cap on that atom. One with other bonds can be lower.", "The lone interstitial: In HSE06's charge +1 it brings the new bonds C98–F281 and Si112–F281. In HSE06's charge −1 it brings the new bonds Si110–F281, Si112–F281 and Si114–F281.", "Bare: At a level outside the gap of 4H-SiC, one of the two charges would in time give its carrier to those bands. It stays at the defect here, since this thin cell's gap is wider or its own atoms hold it.", "With the passivant: No other charge was run, as no form had an orbital at the defect that could take one in that range. This cell can't show a shallow level.", "The interstitial F that some binding energies count from isn't at the named place in every charge. In HSE06 its charge −1 lies 5.1 Å into the 4H-SiC."], "conventions": "Edges, levels and orbitals count from each functional's own valence edge of 4H-SiC, where that layer comes nearest to the bare defect, though a lone interstitial inside that layer counts from the edge at its own place. A built-in field makes that edge vary with depth, which moves any energy that changes the charge. A binding energy is what it takes to remove the passivant, and a reaction energy is negative where passivation gives energy off. An energy at an edge or at mid-gap has the Fermi level there in 4H-SiC, and each defect in its lowest held charge. Atoms keep their numbers in the clean stack, added ones follow those, and z runs across the layers. Each near atom is at its periodic image nearest the defect, so a bond may cross the cell's edge. An IAO charge is an atom's charge in our DFT code's intrinsic atomic orbitals.", "band_edges_eV": {"HSE06": {"4H-SiC": {"valence": 0.0, "conduction": 3.13}, "amorphous SiO₂": {"valence": -2.65, "conduction": 4.82}}, "HISS": {"4H-SiC": {"valence": 0.0, "conduction": 3.67}, "amorphous SiO₂": {"valence": -3.01, "conduction": 5.53}}, "TASK": {"4H-SiC": {"valence": 0.0, "conduction": 2.96}, "amorphous SiO₂": {"valence": -2.45, "conduction": 6.05}}, "r²SCAN": {"4H-SiC": {"valence": 0.0, "conduction": 2.6}, "amorphous SiO₂": {"valence": -2.22, "conduction": 4.14}}, "G₀W₀ from HSE06, in the bulk crystal, on HSE06's scale, with no like correction to the defect's levels": {"known_error": "G₀W₀'s edges aren't shown to be better than the hybrids'. It has no vertex terms or vibrations, its gap of Si is 1.41 eV, or 26% over the 1.12 measured at room temperature, and a start from r²SCAN made seven crystals' gaps 6 to 15% narrower.", "4H-SiC": {"valence": -0.68, "conduction": 3.01}}}, "binding_energy_eV": {"against a free F atom": {"with both in charge 0": {"HSE06": 3.41, "HISS": 3.42, "r²SCAN": 3.44}, "at the valence edge": {"HSE06": 3.41, "HISS": 3.42, "r²SCAN": 3.44}, "at mid-gap": {"HSE06": 3.41, "HISS": 3.42, "r²SCAN": 3.44}, "at the conduction edge": {"HSE06": 2.24, "HISS": 2.11, "r²SCAN": 2.41}}, "against interstitial F, as found at one place 7.1 Å into the 4H-SiC": {"at the valence edge, where HSE06 gives that the charge +1": {"HSE06": 3.48, "r²SCAN": 3.75}, "at mid-gap, where HSE06 gives that the charge −1": {"HSE06": 3.88, "r²SCAN": 3.55}, "at the conduction edge, where HSE06 gives that the charge −1": {"HSE06": 1.14, "r²SCAN": 1.22}}}, "reaction_energy_at_mid-gap_eV": {"exchanging atoms with F₂ molecules": {"HSE06": -2.63, "HISS": -2.77, "r²SCAN": -2.58}, "from HF, giving off 1/2 H₂": {"HSE06": 0.27, "HISS": 0.27, "r²SCAN": 0.23}}, "effect on the gap of 4H-SiC": {"bare, it has a deep level in the gap; with the passivant, it is neutral across the gap": ["HSE06", "HISS", "r²SCAN"]}, "lowest_held_charges_as_the_Fermi_level_rises_through_that_gap": {"bare": {"HSE06": ["0", "−1"], "HISS": ["0", "−1"], "TASK": ["0", "−1"], "r²SCAN": ["0", "−1"]}, "passivated": {"HSE06": ["0"], "HISS": ["0"], "r²SCAN": ["0"]}}, "charge_transition_levels_eV": {"bare": {"+1/0": {"HSE06": -0.08, "HISS": -0.03, "TASK": -0.29}, "0/−1": {"HSE06": 1.96, "HISS": 2.37, "TASK": 1.62, "r²SCAN": 1.58}}, "passivated": "No deep level was found."}, "agreement_of_the_functionals": {"spread_of_the_binding_energy_at_mid-gap": "0.03 eV, or 1% of HSE06's binding energy", "all_give_the_reaction_with_the_elements_one_sign": true, "all_give_one_effect_on_the_gap": true}, "bare_at_mid-gap_in_HSE06": [{"charge": "0", "net_spin_moment_mu_B": 1, "atoms": [{"atom": "C14", "bonds_angstrom": {"Si28": 1.832, "Si25": 1.837, "Si18": 1.837}, "bond_angles_degrees": [114.4, 115.5, 115.6], "iao_charge": -0.82, "iao_charge_in_the_clean_stack": -1.0}], "largest_move_of_a_host_atom_angstrom": {"within 5 Å": 0.13, "beyond": 0.06}, "hirshfeld_spins": {"C14": 0.61}, "hyperfine_couplings_MHz": [{"atom": "C14", "isotope": "C-13", "isotropic": 106.3, "principal_values": [40.9, 40.9, 237.1]}, {"atom": "Si28", "isotope": "Si-29", "isotropic": 32.9, "principal_values": [31.6, 32.0, 35.1]}, {"atom": "Si25", "isotope": "Si-29", "isotropic": 33.1, "principal_values": [31.8, 32.3, 35.1]}, {"atom": "Si18", "isotope": "Si-29", "isotropic": 31.0, "principal_values": [30.0, 30.1, 33.0]}], "localised_orbitals": [{"eV": 2.41, "spin": "down", "filling": 0.0, "share_on_the_near_atoms": 0.88, "largest_shares": {"C14": 0.55}}], "included_correction_for_periodic_images_eV": 0.0}], "passivated_in_HSE06": [{"charge": "0", "net_spin_moment_mu_B": 0, "atoms": [{"atom": "F281", "bonds_angstrom": {"C14": 1.422}, "iao_charge": -0.32}, {"atom": "C14", "bonds_angstrom": {"F281": 1.422, "Si18": 1.87, "Si25": 1.878, "Si28": 1.895}, "bond_angles_degrees": [96.3, 105.7, 110.9, 111.0, 114.2, 118.1], "iao_charge": -0.51, "iao_charge_in_the_clean_stack": -1.0}], "new_bonds_angstrom": {"C14–F281": 1.42}, "largest_move_of_a_host_atom_angstrom": {"within 5 Å": 0.4, "beyond": 0.16}, "included_correction_for_periodic_images_eV": 0.0, "near_atoms_angstrom": {"C14": [-0.18, 0.05, 0.69], "F281": [0.18, -0.05, -0.69], "Si18": [1.51, 0.57, 1.3], "Si25": [-0.69, -1.68, 1.21], "Si28": [-1.5, 1.32, 1.17], "H189": [2.65, -0.64, -0.46], "O228": [-1.84, -0.91, -2.01], "C3": [2.73, -0.66, 0.64], "O266": [-0.64, 1.34, -2.5], "H187": [0.63, -2.85, -0.5], "H185": [1.9, 2.24, -0.43], "C13": [0.6, -2.88, 0.6], "C4": [1.91, 2.27, 0.67], "C9": [-2.41, -2.12, 0.54], "Si207": [-1.12, -0.03, -3.13], "C33": [1.49, 0.57, 3.16], "C40": [-0.67, -1.66, 3.09], "C43": [-1.5, 1.31, 3.06], "O256": [0.25, -0.69, -3.6]}}], "run_times": ["r²SCAN relaxation in our DFT code, 19 runs (279 to 281 atoms): 40 to 547 s each on 16 vCPUs (AMD EPYC, AMD EPYC 9755, AMD EPYC 9R45, Intel Xeon, Intel Xeon 6975P-C).", "search of the defect's forms with the learned potential PET-MAD, 5 runs (279 to 281 atoms): 231 to 705 s each on 16 vCPUs (AMD EPYC, Intel Xeon).", "r²SCAN single point with a search for lower states in our DFT code, 9 runs (279 to 281 atoms): 90 to 1,009 s each on 16 vCPUs (AMD EPYC, AMD EPYC 9755, AMD EPYC 9R45, Intel Xeon, Intel Xeon 6975P-C).", "r²SCAN rough single points on the proposed forms in our DFT code, 7 runs (279 to 281 atoms): 31 to 305 s each on 16 vCPUs (AMD EPYC, AMD EPYC 9R45, Intel Xeon, Intel Xeon 6975P-C).", "HSE06 relaxation in our DFT code, 7 runs (279 to 281 atoms): 258 to 874 s each on 16 vCPUs (AMD EPYC, Intel Xeon, Intel Xeon 6975P-C).", "HSE06 single point with a search for lower states in our DFT code (280 atoms): 31 s on one H200.", "HSE06 single point with a search for lower states in our DFT code, 6 runs (279 to 281 atoms): 483 to 1,474 s each on 32 vCPUs (AMD EPYC, AMD EPYC 9755, Intel Xeon).", "HISS single point with a search for lower states in our DFT code, 3 runs (279 atoms): 768 to 1,081 s each on 32 vCPUs (Intel Xeon).", "HISS single point with a search for lower states in our DFT code (280 atoms): 70 s on one H200.", "TASK single point with a search for lower states in our DFT code, 4 runs (279 to 280 atoms): 89 to 1,025 s each on 16 vCPUs (AMD EPYC, Intel Xeon).", "r²SCAN relaxation in our DFT code, 2 runs (280 atoms): 12 s each on one H100.", "relaxations with a learned potential, and not DFT, 8 runs (280 to 281 atoms): 5 to 13 s each on one shared H100.", "r²SCAN single point with a search for lower states in our DFT code (280 atoms): 19 s on one H100.", "HSE06 relaxation in our DFT code (280 atoms): 23 s on one H100.", "HSE06 single point with a search for lower states in our DFT code (280 atoms): 31 s on one H100.", "HISS single point with a search for lower states in our DFT code (280 atoms): 51 s on one H100."]}